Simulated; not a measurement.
{"formula": "Ag2MgSiS4", "space_group": "I-4", "property": "self-trapping of a carrier as a small polaron", "of": {"carrier": "electron"}, "method": {"name": "r²SCAN supercell at one k-point, searched from several distortions in PBEsol, with the carrier's self-interaction avoided by taking its energy from an orbital of the distorted, neutral cell and its forces from a run with a twentieth of it, and corrected for the cell's size", "program": "VASP 6.6.1, with our DFT code for the permittivities, and pydefect 0.10.1 for the correction", "known_error": "In 34 cases in oxides and halides, of which only three were free holes, it agreed with measurement on whether a carrier traps itself."}, "notes": ["A starting distortion around a single atom was calculated for Ag and Si, and for no other element.", "Only a few of the crystal's bonds and sites were distorted, so a trap elsewhere isn't ruled out.", "The remaining notes are on the crystal's structure and ground state.", "r²SCAN puts Cu's and Ag's filled d levels too high, so such a compound's gap is typically 0.6 to 1.1 eV too narrow, and can close."], "values": {"trapping_energy_eV": 0.0}, "structure": {"cell": {"a": 5.714, "c": 10.617}, "sites": [["Ag", "2a", 0, 0, 0], ["Ag", "2c", 0, 0.5, 0.25], ["Mg", "2b", 0, 0, 0.5], ["Si", "2d", 0, 0.5, 0.75], ["S", "8g", 0.2088, 0.276, 0.6348]], "relaxed_in": "r²SCAN", "starting_structure": "a calculated one from the Alexandria database"}, "ground_state": {"method": "r²SCAN", "program": "our DFT code", "energy_above_hull_meV_per_atom": 6, "magnetic_order": "none"}, "notes_on_the_results": {"notes": ["The supercell has 48 atoms, and its images lie 10.5 Å apart. In that cell, at one mean-value k-point, away from Γ, VASP relaxed four starting distortions with PBEsol, in which none bound the electron, and then the likeliest that hadn't stayed localised with r²SCAN. In r²SCAN, at that k-point, the undistorted cell's lowest empty orbital is 47% on S, 35% on Ag and 15% on Si, counting only what lies within spheres about the atoms, which would miss much of it if it is s-like.", "No self-trapped electron was found. Held on and around one Si (one with 4 S neighbours), it costs 0.8 eV more than a free one in PBEsol. From the likeliest other starting structure it spread too far to count as localised in both functionals, even when the forces that it exerts on the atoms were artificially increased. So the trapping energy is given as 0. A large polaron, wider than the cell, isn't ruled out."]}, "run_times": {"this_property": ["Our DFT code, r²SCAN single point (8 atoms, 4×4×4 k-mesh): 7 s on 4 vCPUs (Intel Xeon).", "Our DFT code, r²SCAN DFPT Γ-point phonons, permittivity and Born charges with their ground state (8 atoms, 5×5×5 k-mesh, further k-points of its own for the field's response): 38 s on 16 vCPUs (Intel Xeon).", "pydefect, finite-size charge corrections: 3 s on 4 vCPUs (AMD EPYC)."]}}